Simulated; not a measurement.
{"title": "Selective deposition: Ru(EtCp)₂ [bis(ethylcyclopentadienyl)ruthenium] on a layer of the inhibitor SiMe₃(NMe₂) [(dimethylamino)trimethylsilane] on bare tetragonal W₂N(001), of the β-Mo₂N type", "layer": {"each_molecule_binds_by": "SiMe₃(NMe₂) → SiC₅H₁₄N* + ½ H₂", "molecules_in_the_full_cell": 3, "molecules_per_nm2": 2.0, "note": "The layer is taken as given here, whether or not it would form and last at a process's temperature."}, "notation": "A star marks what is bound to the surface, and an inhibitor's group is written as its formula in square brackets.", "series": [{"series": "Selective deposition: Ru(EtCp)₂ [bis(ethylcyclopentadienyl)ruthenium] on a layer of SiMe₃(NMe₂) [(dimethylamino)trimethylsilane] on each surface", "what_changes": "the surface"}, {"series": "Selective deposition: each precursor on a layer of SiMe₃(NMe₂) [(dimethylamino)trimethylsilane] on bare tetragonal W₂N(001), of the β-Mo₂N type", "what_changes": "the precursor"}, {"series": "Selective deposition: Ru(EtCp)₂ [bis(ethylcyclopentadienyl)ruthenium] on a layer of each inhibitor on bare tetragonal W₂N(001), of the β-Mo₂N type", "what_changes": "the inhibitor"}], "method": {"slab": "The slab was cut from the bulk crystal, with 4 atomic layers. The lowest 2 are held at the bulk's places. The best arrangements from annealing with the learned potential PET-MAD-S were at most 0.01 eV lower in DFT. Learned potentials proposed the layer's packing. For this record DFT relaxed all but the 48 held atoms of the slab's 159 (W₆₄Si₃C₁₅H₄₂N₃₅), in a periodic cell of 12.10 by 12.10 Å at 90° (1.46 nm²) that is 30 Å high. Those atoms and that height are the full layer's.", "dft": "Plane-wave PAW DFT, with a cutoff of 510 eV (around which the plane waves fade out), a 2×2 mesh of k-points shifted from Γ by 0.5 and 0.5 of a step, Gaussian smearing of 0.2 eV and a dipole correction. Each gas is one molecule in a box, at the same cutoff. Structures were converged on r²SCAN+rVV10's own forces, to 0.05 eV/Å, or at worst 0.1, unless a doubt says otherwise, by our optimiser, in which a learned potential only chooses the next point. Each energy is then a single point with a search for lower electronic states, magnetic ones included. The values in optB88-vdW and rev-vdW-DF2 are such single points on r²SCAN+rVV10's structures, and not those methods' own minima or saddles.", "search": "The structures were proposed by the potential PET-MAD (PET-MAD-S 1.6, learned from r²SCAN without spin), with D3(BJ) added. For binding, the whole precursor was dropped on the layer from up to 32 starts, and the lowest were briefly annealed with the layer. A reaction's own start counts as bound too, unless the potential's way in to it has a hump that would hinder it. A lower start behind such a hump is noted, or listed as a reaction if it binds by over 1.8 eV. Each search's energies count from the lowest, in DFT, of a few forms of the layer alone, among them any lower one that it had itself made. These reactions were searched, unless a note says otherwise: the sort that is fastest on the clean face and up to two others, at the roomiest places that the layer leaves, and the likeliest of a few sorts of attack on the inhibitor. For each, the precursor was lowered into the layer from up to 32 starts, held with its bonds half made, and annealed. The lowest structures were climbed to saddles, or scanned along those bonds. Where the top was low, the precursor was also drawn back out by stages, to look for a higher point on its way in. DFT then converged the best path's top and its products, but didn't follow the path between them. A saddle has a negative curvature in DFT along the reacting bonds, and may have soft unstable motions besides. Where none was reached, the top is a structure that springs held, without the springs' energy, which can lie above or below the true saddle. Where the way in has a top too, the values are for the one whose free energy at 500 K is estimated to be higher, and each rate takes whichever is higher by its own method and temperature. A second learned potential also annealed some of the best structures, and its structure is used where DFT found that clearly lower. A lower pose or path, or another reaction altogether, may exist.", "warnings": "The optimiser's points go through the program's interface for dynamics, which can warn of a trajectory's energy whenever the search jumps to an unrelated structure. A real change of electronic state at a given structure shows against its single point, and is then listed as a doubt.", "states": "All of these are r²SCAN+rVV10's, unless a key names another method. An atom's number is its place in the cell, and a bonded neighbour is any atom within about 1.3 times the sum of the covalent radii, which at a saddle can be a mere contact. Energies count from the surface before the step, with any arriving gas far away. Atoms' moments are Hirshfeld's. The dipole is the whole cell's, and is positive where its positive end is on top. The room above a site is the mean distance to the inhibitors' nearest heavy atom from points 1.5, 3 and 4.5 Å above it, each counted up to 6 Å. Positions are those of the precursor and the atoms that hold it, with the vacuum along +z.", "rates": "Rates are by transition-state theory, from each named method's energies on r²SCAN+rVV10's structures, with a value for each temperature. The spread is the range of the methods' logarithms. rev-vdW-DF2 and optB88-vdW are close kin, so their agreement shows little. Gases are ideal, with their translation, rigid rotation, symmetry number and spin. Estimated vibrations come from a rule of ours, which turns a gas's rigid motions into soft vibrations and is fitted to calculated ones, so their prefactors are only typical ones. On 919 calculated states, most of them outside that fit, it misses the free energy's thermal part by 12% on average (about 13-fold in a rate at 280 °C), and by far more with bulky ligands, so it's shifted to match a like calculated state where there is one. For a bulky precursor that is bonded or reacting on an insulator's layer, that shift instead comes from fits of ours to how tightly its structure is held, made on about 4,000 calculated states. With each face left out in turn, they miss those states' thermal part by 5% on average (about threefold in a rate at 250 °C). They're less sure in the most crowded states, and at a top that is no saddle. On a conductor's layer the same fits are used, and are less sure, since they were made on insulators. They're corrected there by half of their mean miss on the clean face, for that precursor or else for others. Every site is taken to cover 0.2 nm², to match the calculated one, to ignore its neighbours and to trap each molecule that strikes it while it's empty. Desorption follows from that by detailed balance. “At once” marks a constant over kT/h, about 10¹³ s⁻¹, where this theory fails and no spread is given. A reaction's rate is how fast an unreacted site is converted for good, if that were its only reaction. A product can fall back until its by-product leaves, or until a further step uses it up, which is assumed to take a second. Only the time that a site spends unreacted is counted, so a rate can exceed that step's. An H atom that splits off an arriving molecule on a metal is assumed not to return. The rate includes the wait for a molecule, so it can't exceed the collisions, and methods that all reach that limit may still differ on the barrier. Tunnelling, other conformers and a weakly bound molecule's free gliding are left out, so the spread isn't the whole error. These are single steps on an ideal face, and not rates of growth."}, "known_errors": ["This method's transition states missed our check against measurements: r²SCAN+rVV10 put 18 of 19, mostly of small molecules on silicon and metals, lower against the gas than experiments do, and was off by 0.38 eV on average (76% of their mean size, or 3.7 decades in a rate at 250 °C), and rev-vdW-DF2 by 0.30 eV (59%). A second check judged r²SCAN+rVV10's mean errors by pass marks that we fixed beforehand. Its measurements are mostly of small molecules, and its desorptions mostly of weakly bound ones, near 200 K. The 55 free-energy barriers to desorption from metals were 22% off, mostly too high, which passes, but is no better than guessing one value for all (rev-vdW-DF2 was 30% off, mostly too low, and misses). Without Au and Ag r²SCAN+rVV10's error is 32%, which would miss. The 31 on bare oxides and graphite were 18% off, which passes (rev-vdW-DF2 was 29% off, and misses). The 20 prefactors of desorption were 1.5 decades off, mostly too high, which only just passes, but is no better than guessing one value for all. The 16 free-energy barriers to a first reaction on metals were 26% off, mostly too low, which misses (rev-vdW-DF2 was 26% off, mostly too low, and misses). The 14 free-energy barriers to a layer's decomposition on metals were 51% off, mostly too high, which misses, and is no better than guessing one value for all (rev-vdW-DF2 was 50% off, and misses). The worst was four times too high, in a perfect layer that left its fragments no free site, and 3 more layers gave no value. The 10 chances that a precursor reacts at a collision were 4.2 decades off, too high in 8, which misses, and is no better than guessing one value for all (rev-vdW-DF2 was 4.0 decades off, too high in 8, and misses). About half of those references are our estimates from the dose that saturates a face, whereas the calculation is for its best site. The 12 chances that H₂ or CH₄ reacts at a collision with a metal were 1.6 decades off, too high in 12, which passes (rev-vdW-DF2 was 1.0 decades off, too high in 10, and passes). The 43 full layers' densities were 27% off, which misses. On metals the outcome was right for 42 of 43 molecules that react on heating, and 18 of 27 that leave whole, which misses. Another 5 of its slowest cases hadn't ended. No rate was checked for a precursor of Mo, Ru or Hf, on a native oxide, or for any precursor on a layer.", "The layer is one packing in a small periodic cell, on an ideal slab, and a missing molecule repeats in every cell. A real layer has a range of gaps, and boundaries and dirt, and can spread aside to make room. A co-reactant can also change it, as by hydrolysing a silane's remaining ligands. So these numbers don't say whether a real film grows. No barrier in a layer has been checked against a measurement.", "Forty cases on layers were searched again, from another seed and with twice the effort. In r²SCAN+rVV10, 76 bound states moved by 0.06 eV on average (5% of the binding), and three were lower by 0.2 to 0.9 eV. 126 reactions' tops moved by 0.15 eV (13% of their mean distance from the gas's level): 12 were lower by 0.2 to 1.3 eV, and 14 higher by 0.2 to 1.0. So the fastest rate at 250 °C moved over a hundredfold on 17 of 75 faces. Both searches share their potentials and their rules for sites, and can miss the same path.", "Outside the rates, energies are electronic ones, extrapolated to no smearing, with no zero-point, thermal or entropy terms and no spin–orbit coupling. They hold for this slab and coverage, and the slab's size wasn't varied for this case.", "These are calculated steps on ideal slabs, and no forecast of whether or where a film grows, even where the methods agree. A rule that we built on such steps called 22 of 50 published cases of selective deposition rightly (44%), where always saying “no selectivity” gets 25.", "The W₂N(001) slab isn't in its lowest form. The values here count from the slab as it was prepared, unless they say otherwise."], "doubts": ["This ordered crystal is a model of the cubic phase, whose N atoms are disordered."], "on_the_full_layer": {"doubts": ["Some of these results are doubtful; see the notes after them."], "the_layer_alone": {"room_above_the_roomiest_site_Å": 3.5, "moments_muB": {"cell": 0.17}, "work_function_eV": 2.54, "cell's_moment_by_method_muB": {"r²SCAN+rVV10": 0.2, "rev-vdW-DF2": 0.0, "optB88-vdW": 0.0}, "dipole_e_Å": 1.5}, "binding": {"doubts": ["Some of these results are doubtful; see the notes after them."], "value": {"quantity": "adsorption energy of the whole precursor, which is negative where it binds", "eV": {"r²SCAN+rVV10": -1.06, "optB88-vdW": -1.25, "rev-vdW-DF2": -0.91}, "agreement": "The slab's 3 methods with dispersion agree on the sign, and span 0.34 eV, or 32% of r²SCAN+rVV10's value."}, "held_by": "no bond or hydrogen bond, going by distances", "shortest_distances_Å": {"its H to the face's W": 2.82}, "height_of_its_Ru_above_the_undisturbed_layer's_highest_heavy_atom_Å": 1.5, "bader_charge_of_the_bound_molecule_e": -0.05, "notes": ["In optB88-vdW the atoms' moments differ much from r²SCAN+rVV10's in the bound precursor and the layer alone.", "In rev-vdW-DF2 the atoms' moments differ much from r²SCAN+rVV10's in the bound precursor and the layer alone."], "notes_on_the_results": {"doubts": ["The program warned of the electronic state or energy of the bound precursor (unconfirmed state)."]}}, "reactions": [{"sort": "scission of one of its C–H bonds on the face's metal atoms", "equation": "Ru(EtCp)₂ → C₁₄H₁₇Ru* + H*, by C–H scission, on the face's metal atoms"}], "not_searched": ["No further reaction was searched, since in the learned potential the precursor reacts freely with the face itself."], "rates": {"celsius": [150, 250, 350], "gas_pressure_Pa": 10, "log10_collisions_with_a_site_per_second": [4.2, 4.1, 4.1], "the_whole_molecule": {"vibrations": "estimated", "entropy_of_adsorption_J_per_mol_K_at_250_C_and_1_bar": -198, "desorption": {"log10_prefactor_per_second_at_250_C": 18.2, "arrhenius_activation_energy_eV_at_250_C": {"r²SCAN+rVV10": 0.95, "rev-vdW-DF2": 0.8, "optB88-vdW": 1.14}, "log10_rate_constant_per_second": {"r²SCAN+rVV10": [6.9, 9.1, 10.6], "rev-vdW-DF2": [8.7, 10.5, 11.8], "optB88-vdW": [4.7, 7.3, 9.0], "spread": [4.0, 3.2, 2.8]}}, "log10_share_of_sites_taken_if_it_did_not_react": {"r²SCAN+rVV10": [-2.8, -5.0, -6.5], "rev-vdW-DF2": [-4.5, -6.4, -7.7], "optB88-vdW": [-0.6, -3.1, -4.9], "spread": [3.9, 3.3, 2.8]}}, "reactions": [{"equation": "Ru(EtCp)₂ → C₁₄H₁₇Ru* + H*, by C–H scission, on the face's metal atoms"}]}, "notes_on_the_results": {"doubts": ["The program warned of the electronic state or energy of the layer alone (unconfirmed state)."]}}, "on_the_layer_with_one_molecule_missing": {"doubts": ["Some of these results are doubtful; see the notes after them."], "the_layer_alone": {"room_above_the_roomiest_site_Å": 3.8, "moments_muB": {"cell": 0.4}, "work_function_eV": 2.75, "dipole_e_Å": 1.33}, "binding": {"doubts": ["Some of these results are doubtful; see the notes after them."], "value": {"quantity": "adsorption energy of the whole precursor, which is negative where it binds", "eV": {"r²SCAN+rVV10": -1.13, "optB88-vdW": -0.89, "rev-vdW-DF2": -0.76}, "agreement": "The slab's 3 methods with dispersion agree on the sign, and span 0.37 eV, or 33% of r²SCAN+rVV10's value."}, "held_by": "bonding of its C to the face's W", "shortest_distances_Å": {"its C to the face's W": 2.27}, "height_of_its_Ru_above_the_undisturbed_layer's_highest_heavy_atom_Å": -0.9, "bader_charge_of_the_bound_molecule_e": -0.9, "notes": ["In optB88-vdW the atoms' moments differ much from r²SCAN+rVV10's in the bound precursor and the layer alone.", "In rev-vdW-DF2 the atoms' moments differ much from r²SCAN+rVV10's in the bound precursor and the layer alone."], "notes_on_the_results": {"doubts": ["The program warned of the electronic state or energy of the bound precursor (unconfirmed state)."]}}, "reactions": [{"sort": "scission of one of its C–H bonds on the face's metal atoms", "equation": "Ru(EtCp)₂ → C₁₄H₁₇Ru* + H*, by C–H scission, on the face's metal atoms", "outcome": "DFT converged a saddle. On the way in between the inhibitors, the potential found no hump that lay above both its own top of the reaction and a level 1.1 eV under the gas.", "doubts": ["Some of these results are doubtful; see the notes after them."], "values": [{"quantity": "energy of the saddle, from the layer and the gas apart", "eV": {"r²SCAN+rVV10": -0.59, "optB88-vdW": -0.45, "rev-vdW-DF2": -0.23}, "agreement": "The slab's 3 methods with dispersion agree on the sign, and span 0.36 eV, or 61% of r²SCAN+rVV10's value."}, {"quantity": "barrier, from the bound precursor to the saddle", "eV": {"r²SCAN+rVV10": 0.54, "optB88-vdW": 0.44, "rev-vdW-DF2": 0.54}, "agreement": "The slab's 3 methods with dispersion span 0.10 eV, or 19% of r²SCAN+rVV10's value."}, {"quantity": "that top less the same reaction's on the clean face, each from its own reactants apart, in its own cell and at its own best site, which needn't be the same one", "eV": {"r²SCAN+rVV10": 3.63, "optB88-vdW": 2.96, "rev-vdW-DF2": 3.18}, "agreement": "The slab's 3 methods with dispersion agree on the sign, and span 0.67 eV, or 18% of r²SCAN+rVV10's value."}, {"quantity": "reaction energy with all the products on the surface, from the layer and the gas apart", "eV": {"r²SCAN+rVV10": -1.94, "optB88-vdW": -1.69, "rev-vdW-DF2": -1.44}, "agreement": "The slab's 3 methods with dispersion agree on the sign, and span 0.50 eV, or 26% of r²SCAN+rVV10's value."}], "notes": ["In optB88-vdW the atoms' moments differ much from r²SCAN+rVV10's in the reaction's top, the products on the surface and the layer alone.", "In rev-vdW-DF2 the atoms' moments differ much from r²SCAN+rVV10's in the reaction's top, the products on the surface and the layer alone."], "states": [{"state": "the reaction's top", "energy_eV": -0.59, "lengths_Å": {"C143–H150": 1.48, "H150–W95": 1.77, "C143–W95": 2.4}, "height_of_its_Ru_above_the_undisturbed_layer's_highest_heavy_atom_Å": -0.1, "bonded_neighbours_Å": {"W95": "H150 1.77, N62 2.12, N86 2.14, N83 2.24, C143 2.40", "C143": "H152 1.09, H151 1.10, C142 1.54, W95 2.40", "H150": "W95 1.77"}, "bader_charges_e": {"W95": 1.12, "C143": -0.22, "H150": -0.14}, "moments_muB": {"cell": 1.05, "W95": 0.0, "C143": 0.0, "H150": 0.0}, "work_function_eV": 2.56, "dipole_e_Å": 1.49}, {"state": "the products on the surface", "energy_eV": -1.94, "lengths_Å": {"C143–H150": 2.84, "H150–W95": 3.3, "C143–W95": 2.2}, "height_of_its_Ru_above_the_undisturbed_layer's_highest_heavy_atom_Å": -0.3, "bonded_neighbours_Å": {"W95": "N86 2.11, N62 2.18, N83 2.23, C143 2.20", "C143": "H151 1.10, H152 1.10, C142 1.54, W95 2.20", "H150": "W79 1.73"}, "bader_charges_e": {"W95": 1.23, "C143": -0.34, "H150": -0.41}, "moments_muB": {"cell": 0.79, "W95": 0.0, "C143": 0.0, "H150": 0.0}, "work_function_eV": 2.67, "dipole_e_Å": 1.39}], "positions_Å": {"the reaction's top": "N62 10.60 4.55 10.05; N83 12.12 6.05 12.17; N86 9.04 2.95 12.30; W90 7.51 1.49 12.09; W95 10.48 4.52 12.16; Ru139 8.00 1.67 16.87; C140 7.95 2.68 14.96; C141 9.29 2.72 15.44; C142 10.11 3.95 15.66; C143 11.04 4.25 14.48; C144 9.73 1.36 15.57; C145 8.67 0.49 15.18; C146 7.57 1.31 14.76; H147 7.35 3.55 14.72; H148 9.45 4.80 15.85; H149 10.72 3.81 16.56; H150 10.08 5.13 13.77; H151 11.65 3.36 14.28; H152 11.73 5.06 14.74; H153 10.70 1.06 15.94; H154 8.69 -0.58 15.15; H155 6.57 0.95 14.51; C156 6.40 2.23 18.24; C157 6.49 0.80 18.18; C158 5.39 -0.13 17.76; C159 5.87 -1.39 17.05; C160 7.78 0.44 18.66; C161 8.49 1.64 18.99; C162 7.63 2.75 18.74; H163 5.54 2.82 17.96; H164 4.82 -0.42 18.65; H165 4.70 0.42 17.12; H166 6.35 -1.14 16.10; H167 5.04 -2.07 16.85; H168 6.60 -1.94 17.65; H169 8.17 -0.56 18.75; H170 9.50 1.69 19.38; H171 7.87 3.79 18.89"}, "notes_on_the_results": {"doubts": ["Its saddle wasn't followed down to the reactants and the products.", "The program warned of the electronic state or energy of the reaction's top (unconfirmed state).", "The program warned of the electronic state or energy of the products on the surface (unconfirmed state)."]}}], "not_searched": ["No further reaction was searched, since in the learned potential the precursor reacts freely with the face itself."], "rates": {"celsius": [150, 250, 350], "gas_pressure_Pa": 10, "log10_collisions_with_a_site_per_second": [4.2, 4.1, 4.1], "the_whole_molecule": {"vibrations": "estimated", "entropy_of_adsorption_J_per_mol_K_at_250_C_and_1_bar": -222, "desorption": {"log10_prefactor_per_second_at_250_C": 19.5, "arrhenius_activation_energy_eV_at_250_C": {"r²SCAN+rVV10": 1.15, "rev-vdW-DF2": 0.78, "optB88-vdW": 0.91}, "log10_rate_constant_per_second": {"r²SCAN+rVV10": [5.8, 8.5, 10.2], "rev-vdW-DF2": [10.2, 12.0, "at once"], "optB88-vdW": [8.7, 10.8, 12.1], "spread": [4.4, 3.5, null]}}, "log10_share_of_sites_taken_if_it_did_not_react": {"r²SCAN+rVV10": [-1.7, -4.3, -6.1], "rev-vdW-DF2": [-6.0, -7.9, -9.1], "optB88-vdW": [-4.5, -6.6, -8.0], "spread": [4.3, 3.6, 3.0]}}, "reactions": [{"equation": "Ru(EtCp)₂ → C₁₄H₁₇Ru* + H*, by C–H scission, on the face's metal atoms", "note": "By r²SCAN+rVV10 at 350 °C its H could return within a second, so its rate holds only if that H is carried off.", "vibrations": "estimated", "over_its_transition_state_from_the_bound_molecule": {"log10_prefactor_per_second_at_250_C": 13.6, "arrhenius_activation_energy_eV_at_250_C": {"r²SCAN+rVV10": 0.42, "rev-vdW-DF2": 0.41, "optB88-vdW": 0.32}, "log10_rate_constant_per_second": {"r²SCAN+rVV10": [8.7, 9.6, 10.3], "rev-vdW-DF2": [8.7, 9.7, 10.3], "optB88-vdW": [9.8, 10.5, 11.0], "spread": [1.1, 0.9, 0.7]}}, "log10_reverse_rate_constant_per_second": {"r²SCAN+rVV10": [-3.0, 0.0, 2.1], "rev-vdW-DF2": [-1.3, 1.4, 3.2], "optB88-vdW": [-1.8, 1.0, 2.9], "spread": [1.7, 1.4, 1.1]}, "log10_chance_that_a_colliding_molecule_reacts_before_it_leaves": {"r²SCAN+rVV10": [0.0, 0.0, -0.3], "rev-vdW-DF2": [-1.5, -2.3, -2.9], "optB88-vdW": [0.0, -0.4, -1.1], "spread": [1.5, 2.3, 2.6]}, "log10_rate_per_site_per_second": {"r²SCAN+rVV10": [4.2, 4.1, 3.8], "rev-vdW-DF2": [2.7, 1.8, 1.2], "optB88-vdW": [4.2, 3.7, 3.0], "spread": [1.5, 2.3, 2.6]}}]}, "notes_on_the_results": {"doubts": ["The program warned of the electronic state or energy of the layer alone (unconfirmed state)."]}}, "run_times": ["annealing of the layer with the learned potential PET-MAD and D3(BJ), 2 runs (138 to 159 atoms): 349 to 535 s each on 16 vCPUs (AMD EPYC).", "search for the precursor's poses on the layer with the learned potential PET-MAD and D3(BJ), 2 runs (171 to 192 atoms): 1,047 to 1,169 s each on 16 vCPUs (AMD EPYC).", "search for the precursor's reaction in the layer with the learned potential PET-MAD and D3(BJ), 2 runs (171 to 192 atoms): 3,176 to 3,212 s each on 16 vCPUs (AMD EPYC, Intel Xeon).", "r²SCAN+rVV10 relaxation of a molecule in the DFT code, with the learned potential PET-MAD choosing the steps (33 atoms): 253 s on 16 vCPUs (AMD EPYC).", "r²SCAN+rVV10 single point of a molecule in the DFT code, with a search for lower electronic states (33 atoms): 33 s on 16 vCPUs (AMD EPYC).", "r²SCAN+rVV10 relaxation, with the learned potential PET-MAD choosing the steps, 8 runs (171 to 192 atoms): 1,131 to 4,305 s each on 32 vCPUs (AMD EPYC, Intel Xeon).", "anneals by molecular dynamics, and relaxations with a learned potential, and not DFT, 6 runs (171 to 192 atoms): 93 to 148 s each on one shared H100.", "r²SCAN+rVV10 relaxation, with the learned potential PET-MAD choosing the steps, 6 runs (138 to 159 atoms): 1,031 to 2,519 s each on 16 vCPUs (AMD EPYC, Intel Xeon).", "r²SCAN+rVV10 single point, with a search for lower electronic states, 8 runs (159 to 192 atoms): 1,800 to 5,795 s each on 32 vCPUs (AMD EPYC, Intel Xeon).", "r²SCAN+rVV10 search for a saddle in the DFT code, with the learned potential PET-MAD choosing the steps, 4 runs (171 to 192 atoms): 1,592 to 2,397 s each on 32 vCPUs (AMD EPYC, Intel Xeon).", "r²SCAN+rVV10 held relaxation, with the learned potential PET-MAD choosing the steps (192 atoms): 2,483 s on 32 vCPUs (Intel Xeon).", "rev-vdW-DF2 single point, with a search for lower electronic states, 8 runs (159 to 192 atoms): 210 to 556 s each on 32 vCPUs (AMD EPYC, Intel Xeon).", "optB88-vdW single point, with a search for lower electronic states, 8 runs (159 to 192 atoms): 213 to 508 s each on 32 vCPUs (AMD EPYC, Intel Xeon).", "rev-vdW-DF2 single point of a molecule in the DFT code, with a search for lower electronic states (33 atoms): 31 s on 16 vCPUs (Intel Xeon).", "optB88-vdW single point of a molecule in the DFT code, with a search for lower electronic states (33 atoms): 23 s on 16 vCPUs (AMD EPYC).", "r²SCAN+rVV10 single point, with a search for lower electronic states (138 atoms): 4,730 s on 16 vCPUs (Intel Xeon).", "rev-vdW-DF2 single point, with a search for lower electronic states (138 atoms): 426 s on 16 vCPUs (AMD EPYC).", "optB88-vdW single point, with a search for lower electronic states (138 atoms): 553 s on 16 vCPUs (Intel Xeon)."]}